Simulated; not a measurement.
{"formula": "RbNaO", "space_group": "P4/nmm", "property": "large polarons", "method": {"name": "r²SCAN, by Fröhlich's model and Feynman's solution of it, from the band masses, the Born charges and the vibrations at Γ", "program": "dft", "known_error": "In our tests on six simple semiconductors and halides, the electrons' coupling lay within 20% of the value that follows from measurements in five (listed by Devreese, arXiv:cond-mat/0004497) and was half of it in CuCl (whose measured phonon we took from memory), and holes, edges of d or f bands and compounds of Pb, Bi or Po weren't tested."}, "notes": ["Masses are in electron masses, at the polar phonons' energy from each band edge, and α is the Fröhlich coupling. The model leaves out short-range forces, which can trap a carrier whatever its α.", "Here k is in the reciprocal vectors of the cell that is given.", "The remaining notes are on the crystal's structure and ground state.", "The gap in r²SCAN is typically 20 to 30% too narrow, by our tests."], "caution": "The crystal's structure or ground state is in some doubt; see the notes after the results.", "structure": {"origin_choice": 2, "cell": {"a": 4.05, "c": 6.498}, "sites": [["Rb", "2c", 0.25, 0.25, 0.357], ["Na", "2a", 0.75, 0.25, 0], ["O", "2c", 0.25, 0.25, 0.8063]], "relaxed_in": "r²SCAN", "starting_structure": "a calculated one from the Materials Project"}, "values": {"electron_frohlich_coupling": 2.69, "electron_polaron_binding_meV": 107, "electron_polaron_mass_m_e": 0.59, "hole_frohlich_coupling": 8.03, "hole_polaron_binding_meV": null, "hole_polaron_mass_m_e": null, "mean_longitudinal_polar_phonon_meV": 38}, "ground_state": {"method": "r²SCAN", "program": "dft", "energy_above_hull_meV_per_atom": 0, "magnetic_order": "none"}, "notes_on_the_results": {"notes": ["ε∞ is 3.11 and ε₀ is 11.9, and 1/ε∞ − 1/ε₀, as a mean over directions, is 0.237. The longitudinal polar modes that screen most lie between 14 and 49 meV. One mean stands for them only roughly.", "Electrons, at Γ: the conductivity mass is 0.34, and α uses ⟨√m⟩² = 0.34. Summed over the polar modes, α is 2.69, and with a mean phonon of 38 meV the length √(ħ/2mω) is 17.1 Å. The polaron is bound by 107 meV, and its mass is 0.59.", "Holes, at Z: the conductivity mass is 3.4, and α uses ⟨√m⟩² = 3.1, over 2 bands. Summed over the polar modes, α is 8.03, and with a mean phonon of 38 meV the length √(ħ/2mω) is 5.7 Å. The polaron is bound by 373 meV, and its mass is 160. The bands' mixing, which is left out, would make the polaron heavier. By direction and band, the masses run from about 1.1 to 5.6 or more, so one mass stands for them only roughly. The polaron's binding and mass count as no value, since so strongly coupled a carrier may well trap itself and hop, which a large polaron's model doesn't describe. Another valley at a point near k = (0.3, 0, 0), 0.09 eV further from the gap, is left out.", "The remaining notes are on the crystal's structure and ground state.", "Learned potentials relaxed some other structures of this formula and put them higher, and DFT didn't calculate them, so one may still be lower."]}, "run_times": {"this_property": ["r²SCAN DFPT Γ-point phonons, permittivity and Born charges with their ground state (6 atoms, 96 k-points, further k-points of its own for the field's response): 20 s on 4 vCPUs (AMD EPYC).", "r²SCAN single point with band energies, 5 runs (6 atoms, 96 k-points): from 5 s to 7 s (both of those: bands at 7 k-points) on 4 vCPUs (AMD EPYC), summing to 32 s.", "Together these used 3.5 vCPU-minutes."]}}